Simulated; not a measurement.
{"formula": "MgRuTaO6", "space_group": "P4_2nm", "property": "Mössbauer parameters", "of": {"nucleus": "99Ru"}, "method": {"name": "r²SCAN", "program": "dft", "known_error": "In our tests its isomer shifts missed 11 measured ones by 0.06 mm/s on average, of a range of 1.9."}, "notes": ["The parameters are for atoms at rest. Velocities are for the γ ray of 89.4 keV. The coupling is eQVzz, for the excited level's tabulated quadrupole moment Q of +231 mb (Stone, IAEA, INDC(NDS)-0833, 2021).", "The hyperfine field rests on the calculated magnetic order, leaves out its orbital and dipolar parts, which can be as large, and isn't given as a value. In our tests on two oxides, with parallel spins, it was 0.9 and 2.9 times the measured one.", "The isomer shift is against Ru metal, from the density at the nucleus by a straight line that is fitted to the measured shifts of 11 sites. Four of those are complex ions, which we calculated in salts of our own choice. We haven't compared this nucleus's calculated couplings with measured ones.", "Spin–orbit coupling is left out, which can move the gradients at and beside Ta. In our tests it moved some heavy elements' by next to nothing, and Bi's in Bi₂Se₃ by over half.", "The gradients are those of the magnetic state, whose order, uneven filling of the orbitals or slight distortion can give a site a gradient or an asymmetry that the structure's symmetry forbids.", "The gradient at Ru depends on how its open d shell is filled, which spin–orbit coupling, left out here, can change. In our tests on four salts of Fe with nearly degenerate d orbitals, the splittings were mostly 1.6 to 3 times too large.", "The remaining notes are on the crystal's structure and ground state.", "The magnetic orders were compared without spin–orbit coupling, which is strong on Ru, and can change which is lowest.", "r²SCAN can choose the wrong magnetic order, or give one to a crystal that really has none."], "caution": "The crystal's structure or ground state is in some doubt; see the notes after the results.", "values": {"sites": {"Ru": {"isomer_shift_mm_per_s": 0.05, "quadrupole_coupling_mm_per_s": -0.05, "Vzz_1e21_V_per_m2": -0.7, "asymmetry": 0.31, "Vzz_axis": "along c", "contact_hyperfine_field_T": null}}}, "structure": {"cell": {"a": 4.679, "c": 9.084}, "sites": [["Mg", "2a", 0, 0, 0], ["Ru", "2a", 0, 0, 0.331], ["Ta", "2a", 0, 0, 0.6683], ["O", "4c", 0.1886, 0.1886, 0.4959], ["O", "4c", 0.199, 0.199, 0.1752], ["O", "4c", 0.2049, 0.2049, 0.8234]], "relaxed_in": "r²SCAN", "starting_structure": "a calculated one from the Alexandria database"}, "ground_state": {"method": "r²SCAN", "program": "dft", "energy_above_hull_meV_per_atom": 35, "magnetic_order": "antiferromagnetic"}, "notes_on_the_results": {"notes": ["At Ru the calculation gives a contact hyperfine field of size 48.2 T.", "By Löwdin's projections, Ru's d orbitals hold 5.88 electrons, and dxy + dx²−y² − (dxz + dyz)/2 − dz² is +0.08, with z along the axis of Vzz. These counts move charge from anions to cations, so they compare only between sites with like neighbours, and to about 0.03 electron. A positive imbalance makes Vzz more positive, but uneven p orbitals, which aren't counted, often outweigh it.", "The remaining notes are on the crystal's structure and ground state.", "Without a U, the gap in r²SCAN of a compound with moments on an open d shell can be several times too narrow."]}, "run_times": {"this_property": ["r²SCAN single point with electric field gradients (36 atoms, 100 k-points, spin-polarised): 26 s on 16 vCPUs (AMD EPYC).", "r²SCAN single point (36 atoms, 100 k-points, spin-polarised): 36 s on 16 vCPUs (AMD EPYC).", "Together these used 17 vCPU-minutes."]}}